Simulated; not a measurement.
{"formula": "GaSe", "space_group": "R3m", "property": "refractive index and optical absorption", "method": {"name": "r²SCAN+rVV10 by independent particles, moved to HSE06's gap, without excitons, local fields, phonons or spin–orbit coupling", "program": "dft", "known_error": "In our tests on 54 crystals with direct gaps over 1.2 eV, it missed the refractive index measured below the gap by 3% on average, while Abbe numbers were about a quarter too high, and absorption near the edge was often only half the measured."}, "notes": ["Local fields would lower the index and the absorption most for light polarised perpendicular to its layers. In our tests on four layered semiconductors, that index less the one within the layers was 0.2 to 0.6 too high, so a large birefringence may be half the real one, and a small one many times too small or of the wrong sign.", "The onsets share the error of HSE06's gap. In our tests on 150 semiconductors to which it gave 1 to 4 eV, HSE06 missed the measured gap by 0.3 eV on average, and was up to about 1 eV too narrow in ionic ones.", "Coordinates of k are in the reciprocal axes of the conventional cell.", "The remaining notes are on the crystal's structure and ground state.", "The gap in r²SCAN+rVV10 is typically 20 to 30% too narrow, by our tests."], "caution": "Some of these results are doubtful; see the notes after them.", "structure": {"cell": {"a": 3.755, "c": 24.095}, "sites": [["Ga", "3a", 0, 0, 0], ["Ga", "3a", 0, 0, 0.1009], ["Se", "3a", 0, 0, 0.2853], ["Se", "3a", 0, 0, 0.4823]], "relaxed_in": "r²SCAN+rVV10", "starting_structure": "a calculated one from the Materials Project"}, "values": {"refractive_index_at_long_wavelengths": 2.68, "electronic_permittivity": 7.16, "refractive_index_at_589_nm": 2.9, "refractive_index_at_589_nm_by_polarisation": {"across c": 2.89, "along c": 2.92}, "birefringence_at_long_wavelengths": 0.051, "birefringence_at_589_nm": 0.025, "abbe_number": null, "onset_of_direct_absorption_at_1_per_μm_eV": 2.1, "onset_above_band_gap_eV": 0.25, "onset_of_direct_absorption_at_10_per_μm_eV": 3.52, "direct_absorption_at_589_nm_per_μm": 1.0, "efficiency_of_an_ideal_solar_cell_0.5_μm_thick_by_direct_absorption_percent": 17.9}, "measured": ["Measured on GaSe (phase not stated): electronic permittivity 7.443 (high frequency).", "Measured on GaSe (phase not stated): electronic permittivity 7 (single crystal, optical dielectric constant).", "Measured on GaSe (phase not stated): refractive index 2.94 (at 589 nm).", "Measured on GaSe (phase not stated): refractive index 2.97 (single crystal, at 632.8 nm, in the basal plane).", "Measured on GaSe (phase not stated): refractive index 2.57 (single crystal, at 1060 nm, along c, 293 K).", "Measured on GaSe (phase not stated): refractive index 2.6 (mid-infrared).", "Measured on GaSe (phase not stated): refractive index 2.98 (single crystal, at 694 nm, in the basal plane, 293 K).", "Measured on GaSe (phase not stated): refractive index 2.72 (single crystal, at 694 nm, along c, 293 K).", "Measured on GaSe (phase not stated): refractive index 3 (at 514 nm).", "Measured on GaSe (phase not stated): refractive index 2.44 (single crystal, at 10600 nm, along c, 293 K).", "Measured on GaSe (P-6m2): size of the birefringence 0.34.", "Measured on GaSe (hexagonal, P-6m2): size of the birefringence 0.34 (approximate).", "Measured on GaSe (phase not stated): size of the birefringence 0.35 (single crystal, approximate)."], "ground_state": {"method": "r²SCAN+rVV10", "program": "dft", "energy_above_hull_meV_per_atom": 0, "magnetic_order": "none"}, "notes_on_the_results": {"notes": ["Every transition is moved up by 0.42 eV, which makes the least direct gap 1.85 eV, as in HSE06. That is also its band gap.", "The transition across r²SCAN+rVV10's least direct gap, at the zone-boundary point k = (0, 0, 1.5), is allowed: its Kane energy 2|p|²/m is 2.9 eV, as a mean over polarisations (0.00 across c and 8.8 along c).", "Some polarisation reaches 1 per μm at 1.88 eV, and at 3.15 eV all of them do, a spread of 1.27 eV. By axis, it is first reached at 3.15 eV across c and 1.88 eV along c.", "Up to 9 eV, the mean ε₂, smoothed, has peaks of 18 at 5.4 eV and 9.4 at 7.5 eV.", "Light of 589 nm lies above the direct gap, so the index there is the real part of a complex one, which we haven't tested and which can change fast with the wavelength. The mean index rises by 0.1216 from 656 to 486 nm, for an Abbe number of 15.6, which doesn't count, since the crystal absorbs at or near those wavelengths.", "Sunlight (AM1.5G) offers 18.4 mA/cm² above the band gap of 1.85 eV, of which a film 500 nm thick on a mirror, with no reflection at its front, absorbs 12.7. With only the radiative loss of a perfect absorber with that gap, a film's efficiency would be 17.9%."]}, "run_times": {"this_property": ["HSE06 single point with band energies (4 atoms, 196 k-points, bands at 3 k-points): 25 s on 16 vCPUs (AMD EPYC).", "r²SCAN+rVV10 single point with independent-particle optics, 2 runs (4 atoms, 242 k-points): 30 s (1 k-point for the optics, 7 empty bands) and 12 min (19 empty bands) on 4 vCPUs (Intel Xeon).", "Together these used 57 vCPU-minutes."]}}